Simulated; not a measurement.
{"formula": "BiVO4", "space_group": "C2", "property": "Bader charges", "method": {"name": "r²SCAN, with Bader's analysis of the density", "program": "our DFT code", "known_error": "In our tests on over 100 crystals, our DFT code's and VASP's mean charges of an element differed by 0.01 e in the median, and by about 0.3 e at most, in perchlorates, where our DFT code's match a calculation with all the electrons."}, "notes": ["Sites are numbered by element in the order of the structure's list, and are given only where an element's atoms differ by 0.05 e or more.", "A Bader charge is not an oxidation state: in a salt it's usually smaller, and in an alloy it also counts how the atoms share the space.", "Our own script averages the atoms' charges, and gives any maximum of the density on a bond between two like atoms of a non-metal or metalloid to those atoms.", "The values leave out spin–orbit coupling.", "The remaining notes are on the crystal's structure and ground state.", "With spin–orbit coupling a gap in r²SCAN is usually too narrow, so it needn't be nearer the real one than the gap without."], "values": {"mean_charges_e": {"Bi": 2.06, "V": 2.26, "O": -1.08}, "charges_of_unlike_sites_e": {"O1": -1.12, "O2": -1.04}, "mean_basin_volumes_Å3": {"Bi": 20.4, "V": 7.3, "O": 16.2}}, "structure": {"cell": {"a": 7.734, "b": 5.485, "c": 5.263, "beta": 123.84}, "sites": [["Bi", "2a", 0, 0, 0], ["V", "2b", 0, 0.4327, 0.5], ["O", "4c", 0.1212, 0.2621, 0.8354], ["O", "4c", 0.193, 0.6101, 0.5433]], "relaxed_in": "r²SCAN", "starting_structure": "a calculated one from the Materials Project"}, "ground_state": {"method": "r²SCAN", "program": "our DFT code", "energy_above_hull_meV_per_atom": 51, "magnetic_order": "none"}, "notes_on_the_results": {"notes": ["The remaining notes are on the crystal's structure and ground state.", "The crystal lies 51 meV per atom above another structure of this formula, one from the Materials Project in space group I4_1/a.", "Without spin–orbit coupling, a wide gap in r²SCAN of an oxide of Bi is typically within about 10% of the measured edge of absorption."]}, "run_times": {"this_property": ["Our DFT code, r²SCAN single point with Bader charges (6 atoms, 392 k-points): 19 s on 4 vCPUs (AMD EPYC)."]}}